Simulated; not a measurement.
{"material": "LaPb₃ on H-terminated diamond(110)", "family": "contacts to diamond", "design": {"semiconductor": "diamond", "face": "(110)", "contact": "LaPb3", "termination": "H"}, "name": "LaPb₃ on H-terminated diamond(110)", "semiconductor": "diamond", "semiconductor_face": "(110)", "contact": "LaPb3", "contact_structure": "relaxed from COD 1538830", "contact_space_group": "Pm-3m", "spin": "none, so any magnetic order is left out", "terminating_element": "H", "segregated_element": null, "method": "Periodic cells of alternating semiconductor and contact, each with two interfaces and its own orientation of the contact, which takes the strain. The learned potential PET-MAD chose each cell's endings and arrangement. Our DFT code then relaxed all but the semiconductor's middle in r²SCAN (PAW, 480 eV). A barrier joins r²SCAN's Fermi level to the bulk's HSE06 band edges through the electrostatic potential in that middle, with spin–orbit coupling in the valence edge. It and the interface energy are means of the cell's two interfaces. The interface energy is against the bulk semiconductor and the strained contact, whose strain energy is the learned potential's, at the chemical potentials given, which are in the middle of any range that is left free, and against the pure element for any added atoms. That with no reservoir has each cell at the potentials that favour it least, of those that the two crystals allow. A relaxation has settled once its forces are under 0.12 eV/Å and the next step promises under 0.03 eV, or once they are under 0.35 eV/Å and two steps have gained under 0.03 eV.", "check_against_measurements": {"summary": "This method failed its comparison with measurements on such contacts. Against published hole barriers of 38 contacts on bare or terminated diamond, it was 0.62 eV off (root mean square), and 0.31 eV too high on average. The difference between two contacts or terminations was 0.66 eV off, which ties with the 0.67 eV of predicting none. Compounds and interface energies are unchecked. That comparison came before terminated faces were made to keep their order, and a rerun of most of those cases was no better. The calculated gap is 5.30 eV, against a measured 5.47 (as quoted by Baumann and Nemanich, Journal of Applied Physics 83, 2072, 1998). So these values are this method's, and aren't known to be a real contact's.", "properties": {}}, "notes": ["with one cell, the barrier is that of the arrangement found, and another search could give a different one", "the interface energy includes the added atoms' binding, against their own gas or crystal, so it can be negative", "every interface is clean and at 0 K; the search lets the outer 3 to 4 Å of each crystal mix, which for a reactive metal can take up most or all of the contact, as that may be only 11 Å thick", "the search is short and can miss the lowest arrangement, and the barriers have no image lowering or band bending", "the k-mesh is shifted to leave out the zone's centre, so states at a band's very edge aren't sampled; a negative barrier means that the Fermi level lies in the band, and its size is rough", "VASP supplied the band edges' small steps from the k-mesh to the true extrema, and the spin–orbit shift", "each face has one terminating atom for each of its outer atoms, and the search favoured arrangements that keep that layer on it under the contact"], "caution": "Some of these results are doubtful; see the notes after them.", "electron_barrier_eV": 4.92, "hole_barrier_eV": 0.38, "hse06_band_gap_eV": 5.3, "interface_energy_J_per_m2": -0.22, "interface_energy_with_no_reservoir_J_per_m2": -0.05, "values_are": "means over the cells", "cells_without_a_result": 0, "barrier_standard_error_eV": 0.14, "barrier_standard_error_is": "from the 0.14 eV by which such a contact's cells usually scatter", "chemical_potentials_against_the_elements_eV": {"C": 0.0, "La": -1.1, "Pb": -0.37}, "cells": [{"contact_face": "(110)", "contact_strains_percent": [1.8, 1.8], "area_angstrom2": 35.9, "formula": "C96H16La4Pb14", "electron_barrier_eV": 4.92, "hole_barrier_eV": 0.38, "interface_energy_J_per_m2": -0.22, "k_mesh": [6, 4, 1], "largest_force_eV_per_angstrom": 0.211, "relaxation_settled": true, "thickest_mixed_layer_angstrom": 0.0, "contact_atoms": 18, "contact_atoms_over_3.6_angstrom_from_the_semiconductors": 18, "structure_from_the_learned_potential": {"lattice_angstrom": [[5.035, 0.0, 0.0], [0.0, 7.121, 0.0], [1.157, 1.823, 35.301]], "species": ["La", "Pb", "Pb", "Pb", "H", "H", "H", "H", "H", "H", "H", "H", "C", "C", "C", "C", "C", "C", "C", "C", "C", "C", "C", "C", "C", "C", "C", "C", "C", "C", "C", "C", "C", "C", "C", "C", "C", "C", "C", "C", "C", "C", "C", "C", "C", "C", "C", "C", "C", "C", "C", "C", "C", "C", "C", "C", "C", "C", "C", "C", "C", "C", "C", "C", "C", "C", "C", "C", "C", "C", "C", "C", "C", "C", "C", "C", "C", "C", "C", "C", "C", "C", "C", "C", "C", "C", "C", "C", "C", "C", "C", "C", "C", "C", "C", "C", "C", "C", "C", "C", "C", "C", "C", "C", "C", "C", "C", "C", "H", "H", "H", "H", "H", "H", "H", "H", "Pb", "Pb", "Pb", "La", "Pb", "Pb", "La", "Pb", "Pb", "Pb", "La", "Pb", "Pb", "Pb"], "cartesian_positions_angstrom": [[0.048, 4.82, -12.587], [0.04, 1.257, -12.166], [2.557, 3.02, -10.86], [2.557, 6.619, -10.859], [1.273, 4.759, -7.811], [1.268, 1.212, -7.814], [3.779, 1.204, -7.812], [0.004, 6.807, -7.814], [3.777, 4.763, -7.811], [0.004, 3.245, -7.807], [2.527, 6.808, -7.8], [2.518, 3.255, -7.805], [1.264, 5.357, -6.895], [1.264, 1.799, -6.892], [5.039, 6.212, -6.896], [3.779, 5.358, -6.894], [5.041, 2.649, -6.89], [3.782, 1.798, -6.894], [2.522, 2.654, -6.892], [2.521, 6.211, -6.884], [5.04, 3.566, -5.665], [1.263, 4.449, -5.662], [3.78, 4.447, -5.662], [2.52, 3.563, -5.661], [5.04, 0.001, -5.664], [1.263, 0.886, -5.662], [2.521, 0.003, -5.66], [3.78, 0.886, -5.663], [5.038, 2.672, -4.406], [2.521, 6.23, -4.405], [5.037, 6.231, -4.402], [1.261, 1.78, -4.405], [2.519, 2.671, -4.402], [1.261, 5.341, -4.403], [3.779, 5.339, -4.403], [3.78, 1.781, -4.404], [0.0, 0.0, -3.147], [3.777, 4.451, -3.147], [0.0, 3.561, -3.147], [3.777, 0.89, -3.147], [2.518, 0.0, -3.147], [1.259, 4.451, -3.147], [2.518, 3.561, -3.147], [1.259, 0.89, -3.147], [1.259, 1.78, -1.888], [0.0, 6.231, -1.888], [1.259, 5.341, -1.888], [0.0, 2.67, -1.888], [3.777, 1.78, -1.888], [2.518, 6.231, -1.888], [3.777, 5.341, -1.888], [2.518, 2.67, -1.888], [2.518, 3.561, -0.629], [1.259, 0.89, -0.629], [2.518, 0.0, -0.629], [1.259, 4.451, -0.629], [0.0, 3.561, -0.629], [3.777, 0.89, -0.629], [0.0, 0.0, -0.629], [3.777, 4.451, -0.629], [3.777, 5.341, 0.629], [2.518, 2.67, 0.629], [3.777, 1.78, 0.629], [2.518, 6.231, 0.629], [1.259, 5.341, 0.629], [0.0, 2.67, 0.629], [1.259, 1.78, 0.629], [0.0, 6.231, 0.629], [0.0, 0.0, 1.888], [3.777, 4.451, 1.888], [0.0, 3.561, 1.888], [3.777, 0.89, 1.888], [2.518, 0.0, 1.888], [1.259, 4.451, 1.888], [2.518, 3.561, 1.888], [1.259, 0.89, 1.888], [1.259, 1.78, 3.147], [0.0, 6.231, 3.147], [1.259, 5.341, 3.147], [0.0, 2.67, 3.147], [3.777, 1.78, 3.147], [2.518, 6.231, 3.147], [3.777, 5.341, 3.147], [2.518, 2.67, 3.147], [0.002, 3.559, 4.405], [2.521, 3.561, 4.403], [1.261, 0.89, 4.404], [3.78, 4.452, 4.4], [3.778, 0.889, 4.404], [0.002, -0.001, 4.406], [2.519, -0.003, 4.407], [1.261, 4.45, 4.405], [2.521, 2.667, 5.661], [0.004, 2.666, 5.662], [3.78, 1.784, 5.663], [0.003, 6.226, 5.664], [3.78, 5.34, 5.661], [1.262, 5.343, 5.663], [1.262, 1.782, 5.664], [2.521, 6.226, 5.666], [3.781, 4.43, 6.891], [3.781, 0.871, 6.888], [0.002, 3.577, 6.893], [2.524, 3.574, 6.896], [1.263, 0.873, 6.896], [1.264, 4.428, 6.891], [2.522, 0.02, 6.893], [0.004, 0.018, 6.894], [3.787, 5.026, 7.807], [3.782, 1.477, 7.797], [1.265, 1.469, 7.814], [2.53, 2.978, 7.813], [5.029, 2.984, 7.813], [1.269, 5.02, 7.81], [2.523, 6.549, 7.812], [-0.003, 6.545, 7.813], [3.73, 4.928, 10.88], [3.725, 1.23, 10.882], [1.213, 6.64, 12.209], [1.21, 3.085, 12.589], [3.73, 4.884, 14.202], [3.734, 1.278, 14.202], [1.21, 6.636, 15.911], [1.217, 3.076, 15.957], [3.727, 1.287, 17.66], [3.728, 4.868, 17.665], [1.205, 3.074, 19.394], [1.219, 6.635, 19.361], [3.729, 4.81, 21.122], [3.729, 1.348, 21.122]]}, "structure_relaxed_in_r2scan": {"lattice_angstrom": [[5.035, 0.0, 0.0], [0.0, 7.121, 0.0], [1.162, 1.825, 35.278]], "species": ["La", "Pb", "Pb", "Pb", "H", "H", "H", "H", "H", "H", "H", "H", "C", "C", "C", "C", "C", "C", "C", "C", "C", "C", "C", "C", "C", "C", "C", "C", "C", "C", "C", "C", "C", "C", "C", "C", "C", "C", "C", "C", "C", "C", "C", "C", "C", "C", "C", "C", "C", "C", "C", "C", "C", "C", "C", "C", "C", "C", "C", "C", "C", "C", "C", "C", "C", "C", "C", "C", "C", "C", "C", "C", "C", "C", "C", "C", "C", "C", "C", "C", "C", "C", "C", "C", "C", "C", "C", "C", "C", "C", "C", "C", "C", "C", "C", "C", "C", "C", "C", "C", "C", "C", "C", "C", "C", "C", "C", "C", "H", "H", "H", "H", "H", "H", "H", "H", "Pb", "Pb", "Pb", "La", "Pb", "Pb", "La", "Pb", "Pb", "Pb", "La", "Pb", "Pb", "Pb"], "cartesian_positions_angstrom": [[0.045, 4.813, -12.577], [0.044, 1.252, -12.182], [2.562, 2.932, -10.815], [2.562, 6.692, -10.814], [1.254, 4.77, -7.822], [1.261, 1.214, -7.819], [3.766, 1.211, -7.822], [-0.003, 6.8, -7.822], [3.774, 4.766, -7.825], [-0.006, 3.243, -7.822], [2.515, 6.803, -7.811], [2.517, 3.249, -7.82], [1.254, 5.359, -6.902], [1.258, 1.804, -6.9], [5.031, 6.21, -6.902], [3.774, 5.356, -6.905], [5.03, 2.652, -6.902], [3.77, 1.8, -6.901], [2.516, 2.655, -6.902], [2.515, 6.208, -6.894], [5.032, 3.566, -5.671], [1.258, 4.449, -5.67], [3.771, 4.448, -5.673], [2.514, 3.562, -5.671], [5.032, 0.001, -5.672], [1.253, 0.889, -5.67], [2.514, 0.006, -5.67], [3.776, 0.887, -5.671], [5.034, 2.673, -4.408], [2.518, 6.233, -4.407], [5.033, 6.232, -4.408], [1.257, 1.78, -4.406], [2.517, 2.671, -4.407], [1.258, 5.341, -4.406], [3.775, 5.338, -4.409], [3.776, 1.779, -4.408], [0.0, 0.0, -3.147], [3.777, 4.451, -3.147], [0.0, 3.561, -3.147], [3.777, 0.89, -3.147], [2.518, 0.0, -3.147], [1.259, 4.451, -3.147], [2.518, 3.561, -3.147], [1.259, 0.89, -3.147], [1.259, 1.78, -1.888], [0.0, 6.231, -1.888], [1.259, 5.341, -1.888], [0.0, 2.67, -1.888], [3.777, 1.78, -1.888], [2.518, 6.231, -1.888], [3.777, 5.341, -1.888], [2.518, 2.67, -1.888], [2.518, 3.561, -0.629], [1.259, 0.89, -0.629], [2.518, 0.0, -0.629], [1.259, 4.451, -0.629], [0.0, 3.561, -0.629], [3.777, 0.89, -0.629], [0.0, 0.0, -0.629], [3.777, 4.451, -0.629], [3.777, 5.341, 0.629], [2.518, 2.67, 0.629], [3.777, 1.78, 0.629], [2.518, 6.231, 0.629], [1.259, 5.341, 0.629], [0.0, 2.67, 0.629], [1.259, 1.78, 0.629], [0.0, 6.231, 0.629], [0.0, 0.0, 1.888], [3.777, 4.451, 1.888], [0.0, 3.561, 1.888], [3.777, 0.89, 1.888], [2.518, 0.0, 1.888], [1.259, 4.451, 1.888], [2.518, 3.561, 1.888], [1.259, 0.89, 1.888], [1.259, 1.78, 3.147], [0.0, 6.231, 3.147], [1.259, 5.341, 3.147], [0.0, 2.67, 3.147], [3.777, 1.78, 3.147], [2.518, 6.231, 3.147], [3.777, 5.341, 3.147], [2.518, 2.67, 3.147], [-0.002, 3.56, 4.407], [2.517, 3.56, 4.408], [1.259, 0.891, 4.407], [3.776, 4.453, 4.409], [3.775, 0.893, 4.408], [-0.002, 0.0, 4.406], [2.517, -0.002, 4.407], [1.258, 4.452, 4.407], [2.513, 2.668, 5.671], [-0.001, 2.67, 5.672], [3.774, 1.786, 5.67], [-0.004, 6.229, 5.668], [3.773, 5.345, 5.671], [1.256, 5.345, 5.671], [1.255, 1.782, 5.67], [2.516, 6.23, 5.671], [3.772, 4.433, 6.9], [3.773, 0.871, 6.897], [-0.004, 3.58, 6.904], [2.515, 3.578, 6.902], [1.256, 0.869, 6.901], [1.256, 4.429, 6.899], [2.515, 0.017, 6.905], [-0.004, 0.019, 6.9], [3.773, 5.028, 7.817], [3.772, 1.463, 7.817], [1.256, 1.458, 7.821], [2.517, 2.987, 7.821], [5.029, 2.988, 7.822], [1.256, 5.021, 7.817], [2.517, 6.548, 7.824], [-0.004, 6.552, 7.82], [3.728, 4.98, 10.833], [3.728, 1.174, 10.834], [1.211, 6.639, 12.221], [1.21, 3.079, 12.585], [3.729, 4.88, 14.177], [3.73, 1.276, 14.177], [1.211, 6.636, 15.905], [1.213, 3.076, 15.946], [3.728, 1.293, 17.648], [3.728, 4.86, 17.649], [1.21, 3.075, 19.389], [1.213, 6.636, 19.348], [3.728, 4.826, 21.123], [3.728, 1.328, 21.124]]}}], "notes_on_the_results": {"notes": ["at hole barriers under 0.59 eV the Fermi level is inside r²SCAN's own valence band, whose holes may hold the barrier up", "the search could add or remove atoms at the chemical potentials given, as if from a reservoir, and the interface energy includes what that gained; had the two crystals been their only source, with pure elements left over, the same cells would give −0.05 J/m², or less if those elements reacted in turn"]}, "run_times": ["structure search with the learned potential PET-MAD (130 atoms): 1,054 s on 16 vCPUs (AMD EPYC).", "r²SCAN relaxation in our DFT code (130 atoms): 276 s on 16 vCPUs (Intel Xeon).", "r²SCAN single point in our DFT code (130 atoms): 341 s on 16 vCPUs (Intel Xeon)."]}